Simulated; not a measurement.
{"formula": "Sr3SiO", "space_group": "Pnma", "property": "point defect", "of": {"defect": "interstitial O"}, "method": {"name": "HSE06 supercell at one k-point, with the atoms held where r²SCAN+rVV10 left them after a search in PBEsol, and corrected for its size", "program": "VASP 6.6.1, with our DFT code for the band gap and the permittivities, and pydefect 0.10.1 for the correction", "known_error": "This sort of defect wasn't checked systematically, but donors' levels deeper than 0.1 eV were 0.3 eV from measured ones on average, and anion vacancies' 0.5 eV."}, "notes": ["Charges from 0 to −2 were calculated, in a supercell of 60 atoms whose images lie 10.0 Å apart. There, at one mean-value k-point, away from Γ, VASP relaxed eight defect structures with PBEsol, and then, with r²SCAN+rVV10, the best at each charge that the defect held. A relaxation stops, often at its first step in the second functional, once it is predicted to gain under 4 meV more in the first or 8 meV in the second, and that gain is counted. One that runs out of steps may have up to 50 meV left. The size correction (after Kumagai and Oba) uses a static permittivity of 24 to 28 by axis, from our DFT code's perturbation theory with r²SCAN. That functional gives this crystal a direct gap of only 0.50 eV, so the permittivity is a rough one, from a coarse k-mesh that avoids the points of high symmetry.", "VASP then ran HSE06 on one of the defect's structures and on the perfect cell, with the atoms held. Those are the states that were stable in r²SCAN or might become so, and the hybrid hasn't tested any other charge. The valence-band top is the perfect cell's highest level, moved by r²SCAN's step from its k-point to the true top, and the gap of 0.7 eV is HSE06's by our DFT code.", "Only its likeliest places were calculated, so a lower one may have been missed. Only the nearest neighbours are listed, so longer bonds may be left out."], "caution": "The crystal's structure or ground state is in some doubt; see the notes after the results.", "structure": {"cell": {"a": 7.099, "b": 10.046, "c": 7.103}, "sites": [["Sr", "4c", 0.0069, 0.25, 0.0559], ["Sr", "8d", 0.2237, 0.0289, 0.7234], ["Si", "4c", 0.4811, 0.25, -0.0042], ["O", "4a", 0, 0, 0]], "relaxed_in": "r²SCAN+rVV10", "starting_structure": "a measured one from the Crystallography Open Database"}, "values": {"host_band_gap_eV": 0.7, "stable_charges": [0], "further_charges_may_be_stable": true, "transition_levels": []}, "ground_state": {"method": "r²SCAN+rVV10", "program": "our DFT code", "energy_above_hull_meV_per_atom": 0, "magnetic_order": "none"}, "notes_on_the_results": {"notes": ["The defect is neutral at every Fermi level, with no level found in the gap. No positive state was found to be stable in the gap. No negative state was found to be stable in the gap.", "Counting from the valence-band top, the study from r²SCAN+rVV10's energies, in the same gap, has no level in the gap.", "At a charge of 0, it has 1 Si at 1.80 Å.", "No run was made at a positive charge, since the search stops where PBEsol shows no level of the defect's own for more holes, so such a state isn't ruled out.", "The remaining notes are on the crystal's structure and ground state.", "In r²SCAN+rVV10, a gap as narrow as this crystal's is often half the real one, or less."]}, "run_times": {"this_property": ["Our DFT code, r²SCAN single point, 2 runs (20 atoms): 13 s (24 k-points) and 24 s (72 k-points) on 4 vCPUs (AMD EPYC).", "Our DFT code, r²SCAN single point with band energies (20 atoms, 54 k-points, bands at 74 k-points): 15 s on 16 vCPUs (AMD EPYC).", "Our DFT code, r²SCAN single point with band energies, 2 runs (20 atoms): 17 s (54 k-points, bands at 5 k-points) and 17 s (32 k-points, bands at 4 k-points) on 4 vCPUs (AMD EPYC).", "Our DFT code, HSE06 single point (20 atoms, 32 k-points): 62 s on 32 vCPUs (AMD EPYC).", "Our DFT code, r²SCAN DFPT permittivity and Born charges with their ground state (20 atoms, 3×3×3 k-mesh): 3.2 min on 16 vCPUs (AMD EPYC).", "Our DFT code, r²SCAN DFPT Γ-point phonons with their ground state (20 atoms, 3×3×3 k-mesh): 28 min on 16 vCPUs (AMD EPYC).", "pydefect, finite-size charge corrections, 3 runs: 2 to 3 s each on 4 vCPUs (AMD EPYC), summing to 7 s.", "Its runs, timed or not, include those on the perfect crystal, and the semilocal search for the defect's structures."]}}